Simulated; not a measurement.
{"formula": "VWRu", "space_group": "P4/nmm", "property": "Mössbauer parameters", "of": {"nucleus": "99Ru"}, "method": {"name": "r²SCAN", "program": "dft", "known_error": "In our tests its isomer shifts missed 11 measured ones by 0.06 mm/s on average, of a range of 1.9."}, "notes": ["The parameters are for atoms at rest. Velocities are for the γ ray of 89.4 keV. The coupling is eQVzz, for the excited level's tabulated quadrupole moment Q of +231 mb (Stone, IAEA, INDC(NDS)-0833, 2021).", "The isomer shift is against Ru metal, from the density at the nucleus by a straight line that is fitted to the measured shifts of 11 sites. Four of those are complex ions, which we calculated in salts of our own choice. We haven't compared this nucleus's calculated couplings with measured ones.", "Spin–orbit coupling is left out, which can move the gradients at and beside W. In our tests it moved some heavy elements' by next to nothing, and Bi's in Bi₂Se₃ by over half."], "values": {"sites": {"Ru": {"isomer_shift_mm_per_s": -0.05, "quadrupole_coupling_mm_per_s": -0.09, "Vzz_1e21_V_per_m2": -1.11, "asymmetry": 0, "Vzz_axis": "along c"}}}, "structure": {"origin_choice": 2, "cell": {"a": 3.042, "c": 9.28}, "sites": [["V", "2c", 0.25, 0.25, 0.2421], ["W", "2c", 0.25, 0.25, 0.5845], ["Ru", "2c", 0.25, 0.25, 0.9005]], "relaxed_in": "r²SCAN", "starting_structure": "a calculated one from the Alexandria database"}, "ground_state": {"method": "r²SCAN", "program": "dft", "energy_above_hull_meV_per_atom": 101, "magnetic_order": "none"}, "notes_on_the_results": {"notes": ["By Löwdin's projections, Ru's d orbitals hold 7.31 electrons, and dxy + dx²−y² − (dxz + dyz)/2 − dz² is +0.03, with z along the axis of Vzz. These counts move charge from anions to cations, so they compare only between sites with like neighbours, and to about 0.03 electron. A positive imbalance makes Vzz more positive, but uneven p orbitals, which aren't counted, often outweigh it."]}, "run_times": {"this_property": ["r²SCAN single point with electric field gradients (6 atoms, 4,332 k-points): 11 s on 16 vCPUs (AMD EPYC).", "r²SCAN single point with electric field gradients (6 atoms, 2,250 k-points): 19 s on 4 vCPUs (Intel Xeon).", "r²SCAN single point (6 atoms, 1,014 k-points): 15 s on 4 vCPUs (AMD EPYC).", "Together these used 5.2 vCPU-minutes."]}}